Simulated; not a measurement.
{"formula": "Ca3In2Si3O12", "space_group": "Ia-3d", "property": "point defect", "of": {"defect": "P on Si's site"}, "method": {"name": "r²SCAN supercell at one k-point, searched from several starting structures in PBEsol, corrected for its size, and set against HSE06's band edges", "program": "VASP 6.6.1, with our DFT code for the band edges and the permittivity, and pydefect 0.10.1 for the correction"}, "notes": ["Charges from +1 to −1 were calculated, in a supercell of 80 atoms whose images lie 10.7 Å apart. There, at one mean-value k-point, away from Γ, VASP relaxed nine defect structures with PBEsol, and then, with r²SCAN, the best at each charge that the defect held. A relaxation stops, often at its first step in the second functional, once it is predicted to gain under 4 meV more in the first or 8 meV in the second, and that gain is counted. One that runs out of steps may have up to 50 meV left. The size correction (after Kumagai and Oba) uses a static permittivity of 9.6.", "The remaining notes are on the crystal's structure and ground state.", "The gap in r²SCAN is typically 20 to 30% too narrow, by our tests."], "caution": "Some of these results are doubtful; see the notes after them.", "structure": {"cell": {"a": 12.331}, "sites": [["Ca", "24c", 0.125, 0, 0.25], ["In", "16a", 0, 0, 0], ["Si", "24d", 0.375, 0, 0.25], ["O", "96h", 0.0404, 0.0528, 0.6611]], "relaxed_in": "r²SCAN", "starting_structure": "a calculated one from the Materials Project"}, "values": {"host_band_gap_eV": 5.66, "stable_charges": [1, 0], "further_charges_may_be_stable": true, "transition_levels": [{"charges": "+1/0", "above_valence_band_eV": null, "below_conduction_band_eV": null}], "formation_energy_with_fermi_level_at_valence_band_top_eV": {"+1": -3.08, "0": null, "-1": 7.87}, "formation_energy_with_fermi_level_in_mid_gap_eV": -0.24, "growth_for_these_energies": {"favours_the_defect": "most", "chemical_potentials_from_elements_at_0_K_eV": {"P": -1.72, "Si": -2.98}, "in_equilibrium_with": ["elemental In", "solid InO from Alexandria", "solid In₂Si₂O₇ from the Materials Project", "solid Ca₉In(PO₄)₇ from the Materials Project"]}, "unpaired_electrons": {"+1": 0, "0": 1}}, "ground_state": {"method": "r²SCAN", "program": "our DFT code", "energy_above_hull_meV_per_atom": 0, "magnetic_order": "none"}, "notes_on_the_results": {"notes": ["Aligned by the mean electrostatic potential, HSE06's valence-band top lies 0.81 eV below r²SCAN's, and its conduction-band bottom 0.27 eV above r²SCAN's, whose gap is 4.59 eV with the supercell's settings. Unless it is said below, a deep level stays put while those edges move, so its depth changes by that edge's shift.", "It isn't known whether the defect can turn negative.", "At a charge of +1, it has 4 O at 1.55 Å, where Si had 4 O at 1.65 Å. At a charge of 0 the defect has the localised electron. 45% of its orbital is on one In, with 26% in all on three O nearby. The In's 6 bonds to O, of 2.14 to 2.22 Å, lengthen by between 0.07 and 0.22 Å.", "At a charge of −1 it or the atoms near it can rearrange, but the best such structure that was found misses being stable by 0.17 eV where it comes nearest: it has 3 O at 1.62 Å, where Si had 4 O at 1.65 Å (of which 1 O is now 3.10 Å away), and one O atom has moved 1.5 Å away from the defect's site.", "The following capture's numbers are only for information, and aren't settled, since the energy of one of its two charges isn't. At a charge of 0 the defect can capture a hole from the valence-band top, which frees 5.11 eV. The atoms then move, by 3.4 amu^½ Å in mass-weighted distance, and give 1.62 eV to phonons, so the emission peaks at 3.49 eV. Of that relaxation, 0.40 eV is the correction for the cell's size, mostly for the ions' polarisation beyond it. The motion and its forces are only those within the cell. By the forces that set off that motion, the phonons' mean energy is 64 meV, and so the Huang–Rhys factor is 25. That makes the band 0.76 eV wide at half its height in the cold, and 0.83 eV at 300 K. The two states' parabolas cross 1.9 eV up, which is the classical barrier to capture without light. Any error in HSE06's gap passes into these energies.", "At a charge of 0 the electron is loosely trapped. In our tests such ones came out up to 1.1 eV deeper than in HSE06, so that charge's energy and levels aren't settled.", "These numbers aren't settled, and are only for information. With the Fermi level at the valence-band top, the formation energy came out at 2.04 eV at a charge of 0. A localised carrier's energy is from an orbital of the distorted cell without it, and moves with its band edge from r²SCAN to HSE06. Counted from the valence-band top, the runs put the level (+1/0) at 5.11 eV.", "O₂ is taken as no richer than at 1000 K and 1 bar, and all else is at 0 K. With the Fermi level less than 3.08 eV above the valence-band top its energy is below zero, so it would form until it had pushed the Fermi level back.", "Only the nearest neighbours are listed, so longer bonds may be left out. HSE06 often makes so wide a gap too narrow, by a few tenths of an eV or, in the widest, by over 2 eV, so levels may lie further from one edge or both than is given, and one just inside the true gap may be missed. The edges' error also passes into the formation energies of charged states, and of those with a shallow or localised carrier."], "on_the_method": {"known_error": "Twenty donors' levels were 0.15 eV from measured ones on average, but the seven deeper than 0.1 eV were 0.4 off and the worst 1.4; formation energies were 0.5 eV off for Schottky and Frenkel pairs, nearly all in halides, and a like calculation of neutral oxygen vacancies was 0.8 eV off."}}, "run_times": {"this_property": ["Our DFT code, r²SCAN single point (80 atoms, 3×3×3 k-mesh): 11 s on 16 vCPUs (AMD EPYC).", "Our DFT code, HSE06 single point (80 atoms, 2×2×2 k-mesh): 2.9 min on 32 vCPUs (AMD EPYC).", "Our DFT code, r²SCAN single point with band energies (80 atoms, 3×3×3 k-mesh, bands at 4 k-points): 12 s on 16 vCPUs (AMD EPYC).", "Our DFT code, r²SCAN DFPT Γ-point phonons, permittivity and Born charges with their ground state (80 atoms, 3×3×3 k-mesh, further k-points of its own for the field's response): 5.4 min on 16 vCPUs (AMD EPYC).", "pydefect, finite-size charge corrections, 11 runs: 2 to 3 s each on 4 vCPUs (AMD EPYC), summing to 25 s.", "Its runs, timed or not, include those on the perfect crystal, and any on an element, but not those behind its hull of competing phases."]}}